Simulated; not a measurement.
{"title": "SiBr₂ leaving (*Si)₂(*SiBr)SiBr, with its neighbour's Br, on bare Si(100), with buckled dimers (p(2×2)) (after 1 Br₂)", "sort": "elimination of a divalent product", "process": "chemical etching, by neutral molecules or atoms in a vacuum, with no ions, light or solvent", "equation": "(*Si)₂(*SiBr)SiBr → the surface without it + SiBr₂(g)", "notation": "A star marks an atom that is bound to the rest of the solid, a dot a dangling bond, and (g) one molecule or atom in the gas.", "surface": "bare Si(100), with buckled dimers (p(2×2)). The surface had already been through *Si + *Si + Br₂(g) → *Si–Br + *Si–Br. Each earlier step gave the lowest such product that a search found, whatever its barrier.", "series": [{"series": "A surface atom takes its neighbour's end group and leaves with two (the earlier steps: 1 × Br₂; the group that moves: Br)", "what_changes": "the surface and its site", "here": "bare Si(100), with buckled dimers (p(2×2)); Si"}, {"series": "A surface atom takes its neighbour's end group and leaves with two (the surface: bare Si(100), with buckled dimers (p(2×2)); the earlier steps: 1 × X₂; the group that moves: X; the atom: Si)", "what_changes": "the halogen X", "here": "Br"}], "method": {"slab": "The slab was cut from the bulk crystal, with 7 atomic layers and an H-capped back. The lowest 2 layers and their H are held. For this record DFT relaxed all but the 32 held atoms of the slab's 74 (Si₅₆H₁₆Br₂), in a periodic cell of 10.87 by 10.87 Å at 90° (1.18 nm²) that is 25 Å high.", "dft": "Plane-wave PAW DFT, with a cutoff of 510 eV (around which the plane waves fade out), a 2×2 mesh of k-points shifted from Γ by 0.5 and 0.5 of a step, Gaussian smearing of 0.01 eV and a dipole correction. Each gas is one molecule in a box, at the same cutoff. Structures were converged on r²SCAN+rVV10's own forces, to 0.03 eV/Å unless a doubt says otherwise, by our optimiser, in which a learned potential only chooses the next point. Each energy is then a single point with a search for lower electronic states, magnetic ones included. The values in HSE06-D3(BJ), rev-vdW-DF2 and RPBE are such single points on r²SCAN+rVV10's structures, and not those methods' own minima or saddles. RPBE has no dispersion term, so can put a state that dispersion binds, as it does a large adsorbed molecule, far too high.", "search": "Paths were searched with the potential PET-MAD (PET-MAD-S 1.6, learned from r²SCAN without spin), with D3(BJ) added. From 3 choices of reacting atoms it relaxed 101 poses with the bonds half made, tried to climb from 11 of them to saddles, and drove the bonds from 10 other starts, and found 3 paths, repeats included. The choices were of these sorts: directly; with the two other neighbours drawn together; with the giver drawn towards the vacancy. One of the lowest paths was then tried in DFT. Each saddle has a negative curvature in DFT, and was followed down on both sides. A lower path, or another reaction altogether, may exist. Beside those counts, a second search from 27 new starts, with another learned potential, offered DFT no further path. The lowest product was also sought by a second search, from new starts.", "zero_point_terms": "They are harmonic, from the vibrations of 15 atoms at and around the reacting bonds, with all the others held.", "warnings": "The optimiser's points go through the program's interface for dynamics, which can warn of a trajectory's energy whenever the search jumps to an unrelated structure. A real change of electronic state at a given structure shows against its single point, and is then listed as a doubt."}, "known_errors": ["Against seven measured activation energies of eliminations from silanes, halodisilanes and germanes in the gas, r²SCAN+rVV10 with zero-point terms was off by 0.18 eV on average (8%), and missed our mark on the changes between like reactions (0.28 eV off, or about 100% of their mean size). On those molecules ωB97M-V (7%) and CCSD(T) (5%) met our marks. Taking SiF₂, SiCl₂, GeCl₂ or GeBr₂ out of a whole dimer on a perfect (100) terrace needed about twice the energy that their measured desorption temperatures imply (2.1 eV or 93% more, for an assumed prefactor of 10¹⁴ per second), which missed our mark, so a real face probably loses them by another route.", "In a random 44 steps with a whole barrier, a harder search from another seed moved that by a mean 0.04 eV (3%), and lowered no highest saddle by over 0.05 eV, but in two it found only a barrier 0.3 or 0.5 eV (5 or 48%) higher. Of eight with a partial or stray path, it lowered one by 1.05 eV (75% of those barriers' mean). Of 11 with no barrier, it gave a saddle in one. ", "Energies are electronic ones, extrapolated to no smearing, with no zero-point, thermal or entropy terms and no spin–orbit coupling. They hold for this slab and coverage, and the slab's size wasn't varied for this case.", "A surface that earlier steps prepared may not be in its lowest form. "], "doubts": ["This takes an atom from a perfect terrace, and leaves its neighbour stranded beside the vacancy. On a real face that neighbour can move away, and atoms at steps and defects can leave first, which weren't calculated.", "The p(2×2) buckling stands in for the real face's closely related c(4×2).", "Some of these results are doubtful; see the notes after them."], "reacting_bonds": {"mechanism_searched": "The reacting Si atom takes Br from a neighbour to which it's bonded, and parts from all three of its neighbours. It may rest on others before it desorbs.", "site_and_mechanism": "with the two other neighbours drawn together", "bonds_to_form": ["Si50–Br74"], "bonds_to_break": ["Si53–Br74", "Si50–Si41", "Si50–Si42", "Si50–Si53"], "pairs_that_the_search_drew_together": ["Si41–Si42"]}, "outcome": "Two saddles were found on the path. The step's largest rise is from the surface before the step to the products apart. The group first moves to another site (Si49–Si50 and Si50–Si52 formed), so the saddles are those of that move, and not of its leaving.", "values": [{"quantity": "barrier, for a move to another site", "definition": "The energy of saddle 2 less that of the surface before the step. It's the path's largest rise from a minimum to a later saddle.", "eV": {"r²SCAN+rVV10": 3.14, "HSE06-D3(BJ)": 3.62, "rev-vdW-DF2": 2.83, "RPBE": 2.73}, "agreement": "The slab's 3 methods with dispersion span 0.79 eV, or 25% of r²SCAN+rVV10's value.", "zero_point_term_to_add_eV": {"r²SCAN+rVV10": -0.07}}, {"quantity": "reverse barrier, for a move to another site", "definition": "The energy of saddle 2 less that of the path's end. It's the largest such rise on the way back from the path's end.", "eV": {"r²SCAN+rVV10": 0.45, "HSE06-D3(BJ)": 0.59, "rev-vdW-DF2": 0.37, "RPBE": 0.38}, "agreement": "The slab's 3 methods with dispersion span 0.22 eV, or 49% of r²SCAN+rVV10's value.", "zero_point_term_to_add_eV": {"r²SCAN+rVV10": -0.01}}, {"quantity": "largest rise", "definition": "Each method's own largest rise from one state to a later one, between the reactants and the products, among the states that it calculated. In r²SCAN+rVV10 it's from the surface before the step to the products apart.", "eV": {"r²SCAN+rVV10": 5.48, "HSE06-D3(BJ)": 5.94, "rev-vdW-DF2": 4.82, "RPBE": 4.22}, "agreement": "The slab's 3 methods with dispersion span 1.12 eV, or 20% of r²SCAN+rVV10's value.", "zero_point_term_to_add_eV": {"r²SCAN+rVV10": -0.12}}, {"quantity": "reaction energy", "definition": "The energy of the products apart less that of the surface before the step. It's negative where the step releases energy. The surface after is the lowest of 4 relaxed forms.", "eV": {"r²SCAN+rVV10": 5.48, "HSE06-D3(BJ)": 5.94, "rev-vdW-DF2": 4.82, "RPBE": 4.22}, "agreement": "The slab's 3 methods with dispersion agree on the sign, and span 1.12 eV, or 20% of r²SCAN+rVV10's value. RPBE, without dispersion, has the same sign as r²SCAN+rVV10.", "zero_point_term_to_add_eV": {"r²SCAN+rVV10": -0.12}}, {"quantity": "reaction energy before anything leaves, for a move to another site", "definition": "The energy of the path's end less that of the surface before the step.", "eV": {"r²SCAN+rVV10": 2.7, "HSE06-D3(BJ)": 3.03, "rev-vdW-DF2": 2.46, "RPBE": 2.34}, "agreement": "The slab's 3 methods with dispersion agree on the sign, and span 0.57 eV, or 21% of r²SCAN+rVV10's value. RPBE, without dispersion, has the same sign as r²SCAN+rVV10.", "zero_point_term_to_add_eV": {"r²SCAN+rVV10": -0.06}}, {"quantity": "desorption energy of what leaves", "definition": "The energy of the products apart less that of the path's end. It includes the surface's relaxation afterwards, and no barrier to it was searched for.", "eV": {"r²SCAN+rVV10": 2.79, "HSE06-D3(BJ)": 2.91, "rev-vdW-DF2": 2.35, "RPBE": 1.87}, "agreement": "The slab's 3 methods with dispersion agree on the sign, and span 0.56 eV, or 20% of r²SCAN+rVV10's value. RPBE, without dispersion, has the same sign as r²SCAN+rVV10.", "zero_point_term_to_add_eV": {"r²SCAN+rVV10": -0.06}}], "notes": ["Where two minima follow each other on the path, the saddle between them wasn't located. They can differ in conformation or in bonding.", "A separate search over sites and conformers found no product of this equation alone that lies more than 0.05 eV below this path's.", "No rate is given, since the barrier or the vibrations that were calculated don't support one.", "HSE06-D3(BJ)'s values are less sure, since the program warned of the surface before the step, saddle 1, saddle 2, the path's end and the surface after the step (dispersion reference change)."], "states": {"about": "All of these are r²SCAN+rVV10's, unless a key names another method. An atom's number is its place in the cell, and a bonded neighbour is any atom within about 1.3 times the sum of the covalent radii, which at a saddle can be a mere contact. Energies count from the surface before the step, with any arriving gas far away. An imaginary wavenumber is from DFT's curvature along a direction that the optimiser's model gave, so its size is a lower limit. Bader's charges are left out where their basins were doubtful, and on a slab with covalent bonds between like atoms, where their signs can mislead. Löwdin's are on another scale, and are too positive by the electrons that their orbitals miss, as their mean shows. A slab's gap and edges are those of the whole thin slab at its k-points, surface states and underside included, so they aren't the material's own. Those points omit Γ, so they can overstate even the slab's gap, and serve only to compare states. Where a molecule has no bound empty level, its LUMO is a state of its box. The dipole is the whole cell's, and is positive where its positive end is on top.", "in_order": [{"state": "the surface before the step", "is": "a minimum", "energy_eV": 0.0, "lengths_Å": {"Si50–Br74": 3.81, "Si53–Br74": 2.24, "Si50–Si41": 2.35, "Si50–Si42": 2.36, "Si50–Si53": 2.42, "Si41–Si42": 3.79}, "bonded_neighbours_Å": {"Si41": "Si49 2.33, Si50 2.35, Si34 2.38, Si37 2.38", "Si42": "Si55 2.33, Si50 2.36, Si39 2.38, Si38 2.38", "Si50": "Br73 2.24, Si41 2.35, Si42 2.36, Si53 2.42", "Si53": "Br74 2.24, Si45 2.36, Si44 2.36, Si50 2.42", "Br74": "Si53 2.24"}, "loewdin_charges_e": {"Si41": 0.0, "Si42": 0.0, "Si50": 0.3, "Si53": 0.28, "Br74": -0.17, "mean of all atoms": 0.04}, "gap_eV": {"r²SCAN+rVV10": 0.61, "HSE06-D3(BJ)": 0.97}, "band_edges_from_the_vacuum_eV": {"r²SCAN+rVV10": {"highest_filled": -5.56, "lowest_empty": -4.95}, "HSE06-D3(BJ)": {"highest_filled": -5.75, "lowest_empty": -4.78}}, "dipole_e_Å": -0.36}, {"state": "the path's start", "is": "a minimum", "energy_eV": 0.0, "lengths_Å": {"Si50–Br74": 3.81, "Si53–Br74": 2.24, "Si50–Si41": 2.35, "Si50–Si42": 2.35, "Si50–Si53": 2.42, "Si41–Si42": 3.79}}, {"state": "saddle 1", "is": "a saddle", "energy_eV": 2.68, "lengths_Å": {"Si50–Br74": 3.61, "Si53–Br74": 2.26, "Si50–Si41": 3.13, "Si50–Si42": 4.52, "Si50–Si53": 2.46, "Si41–Si42": 3.13}, "angles_deg": {"Si53–Br74–Si50": 42, "Si41–Si50–Br74": 128, "Si42–Si50–Br74": 95, "Si53–Si50–Br74": 38}, "imaginary_wavenumber_per_cm": 126, "bonded_neighbours_Å": {"Si41": "Si49 2.29, Si37 2.34, Si34 2.37", "Si42": "Si55 2.37, Si39 2.39, Si38 2.40", "Si50": "Br73 2.22, Si52 2.36, Si53 2.46, Si49 2.60", "Si53": "Br74 2.26, Si44 2.32, Si45 2.42, Si50 2.46", "Br74": "Si53 2.26"}, "loewdin_charges_e": {"Si41": 0.06, "Si42": -0.09, "Si50": 0.35, "Si53": 0.28, "Br74": -0.16, "mean of all atoms": 0.04}, "gap_eV": {"r²SCAN+rVV10": 0.6, "HSE06-D3(BJ)": 0.88}, "dipole_e_Å": -0.24, "other_bonds_since_the_reactants": "Si49–Si50 and Si50–Si52 formed"}, {"state": "intermediate 1", "is": "a minimum", "energy_eV": 2.29, "lengths_Å": {"Si50–Br74": 3.61, "Si53–Br74": 2.27, "Si50–Si41": 3.71, "Si50–Si42": 5.03, "Si50–Si53": 2.54, "Si41–Si42": 2.75}, "other_bonds_since_the_reactants": "Si49–Si50 and Si50–Si52 formed"}, {"state": "intermediate 2", "is": "a minimum", "energy_eV": 2.76, "lengths_Å": {"Si50–Br74": 3.95, "Si53–Br74": 2.25, "Si50–Si41": 4.23, "Si50–Si42": 5.96, "Si50–Si53": 4.74, "Si41–Si42": 2.87}, "other_bonds_since_the_reactants": "Si42–Si53, Si49–Si50 and Si50–Si52 formed"}, {"state": "saddle 2", "is": "a saddle", "energy_eV": 3.14, "lengths_Å": {"Si50–Br74": 2.85, "Si53–Br74": 2.38, "Si50–Si41": 4.06, "Si50–Si42": 5.49, "Si50–Si53": 4.18, "Si41–Si42": 2.73}, "angles_deg": {"Si53–Br74–Si50": 106, "Si41–Si50–Br74": 71, "Si42–Si50–Br74": 43, "Si53–Si50–Br74": 33}, "imaginary_wavenumber_per_cm": 55, "bonded_neighbours_Å": {"Si41": "Si34 2.35, Si37 2.37, Si49 2.40, Si42 2.73", "Si42": "Si55 2.42, Si38 2.43, Si53 2.59, Si39 2.62, Si41 2.73", "Si50": "Br73 2.23, Br74 2.85, Si52 2.28, Si49 2.32", "Si53": "Si45 2.33, Si44 2.40, Si42 2.59, Br74 2.38", "Br74": "Si53 2.38, Si50 2.85"}, "loewdin_charges_e": {"Si41": -0.05, "Si42": 0.06, "Si50": 0.4, "Si53": 0.23, "Br74": -0.1, "mean of all atoms": 0.04}, "gap_eV": {"r²SCAN+rVV10": 0.6, "HSE06-D3(BJ)": 0.84}, "dipole_e_Å": -0.08, "other_bonds_since_the_reactants": "Si49–Si50 and Si50–Si52 formed"}, {"state": "the path's end", "is": "a minimum", "energy_eV": 2.7, "lengths_Å": {"Si50–Br74": 2.22, "Si53–Br74": 3.89, "Si50–Si41": 4.26, "Si50–Si42": 6.04, "Si50–Si53": 4.32, "Si41–Si42": 2.7}, "bonded_neighbours_Å": {"Si41": "Si37 2.36, Si34 2.37, Si49 2.45, Si42 2.70", "Si42": "Si55 2.42, Si38 2.42, Si39 2.43, Si41 2.70", "Si50": "Br73 2.22, Br74 2.22, Si52 2.32, Si49 2.32", "Si53": "Si45 2.30, Si44 2.34", "Br74": "Si50 2.22"}, "loewdin_charges_e": {"Si41": 0.04, "Si42": 0.05, "Si50": 0.54, "Si53": 0.06, "Br74": -0.14, "mean of all atoms": 0.04}, "gap_eV": {"r²SCAN+rVV10": 0.69, "HSE06-D3(BJ)": 0.91}, "dipole_e_Å": -0.18, "other_bonds_since_the_reactants": "Si49–Si50 and Si50–Si52 formed"}, {"state": "the surface after the step", "is": "a minimum", "lengths_Å": {"Si41–Si42": 2.71}, "bonded_neighbours_Å": {"Si41": "Si49 2.40, Si34 2.41, Si37 2.41, Si42 2.71", "Si42": "Si55 2.40, Si39 2.40, Si38 2.41, Si41 2.71", "Si53": "Si44 2.31, Si45 2.31"}, "loewdin_charges_e": {"Si41": 0.03, "Si42": 0.03, "Si53": 0.05, "mean of all atoms": 0.04}, "gap_eV": {"r²SCAN+rVV10": 0.57, "HSE06-D3(BJ)": 0.79}, "band_edges_from_the_vacuum_eV": {"r²SCAN+rVV10": {"highest_filled": -4.99, "lowest_empty": -4.42}, "HSE06-D3(BJ)": {"highest_filled": -5.1, "lowest_empty": -4.31}}, "dipole_e_Å": -0.09}, {"state": "the leaving gas", "is": "a molecule of SiBr₂", "lengths_Å": {"Si50–Br74": 2.25}, "bonded_neighbours_Å": {"Si50": "Br73 2.25, Br74 2.25", "Br74": "Si50 2.25"}, "loewdin_charges_e": {"Si50": 0.46, "Br74": -0.15, "mean of all atoms": 0.06}, "homo_lumo_gap_eV": {"r²SCAN+rVV10": 2.97, "HSE06-D3(BJ)": 3.72}}]}, "structures": {"about": "Positions in Å of the reacting groups and the atoms that hold them, with the vacuum along +z. The minima and saddles are r²SCAN+rVV10's. The slab is periodic in its plane, so two bonded atoms may be printed a cell apart.", "the path's start": "Si34 2.70 8.16 12.49; Si37 5.47 5.42 12.22; Si38 8.17 8.12 12.22; Si39 5.43 10.89 12.49; Si41 4.17 6.74 13.70; Si42 6.85 9.42 13.71; Si44 6.67 4.11 13.75; Si45 9.48 6.92 13.75; Si49 3.43 4.67 14.50; Si50 5.98 7.60 14.93; Si52 5.03 3.15 15.19; Si53 7.70 5.89 14.90; Si55 8.91 10.15 14.50; Br73 5.37 8.21 16.99; Br74 8.24 5.35 17.00", "saddle 1": "Si34 2.70 8.20 12.46; Si37 5.56 5.50 12.12; Si38 8.09 8.13 12.31; Si39 5.44 10.83 12.50; Si41 4.34 6.88 13.55; Si42 6.50 9.13 13.80; Si44 6.78 4.04 13.46; Si45 9.34 6.87 13.85; Si49 3.43 4.98 14.46; Si50 5.50 5.32 16.00; Si52 5.07 3.29 14.86; Si53 7.74 5.48 15.01; Si55 8.61 10.00 14.42; Br73 5.17 5.94 18.10; Br74 8.92 4.35 16.58", "saddle 2": "Si34 2.66 8.18 12.43; Si37 5.41 5.56 12.15; Si38 8.25 8.07 12.28; Si39 5.48 10.66 12.57; Si41 4.32 7.05 13.63; Si42 6.52 8.65 13.89; Si44 6.78 4.32 13.58; Si45 9.65 6.87 13.80; Si49 3.40 5.16 14.79; Si50 4.50 4.36 16.67; Si52 5.05 3.27 14.74; Si53 7.52 6.37 14.60; Si55 8.62 9.73 14.39; Br73 3.55 3.40 18.44; Br74 6.76 6.09 16.84", "the path's end": "Si34 2.72 8.19 12.46; Si37 5.49 5.53 12.24; Si38 8.11 8.06 12.33; Si39 5.41 10.80 12.50; Si41 4.45 7.10 13.66; Si42 6.40 8.97 13.77; Si44 6.87 4.22 13.69; Si45 9.52 6.72 13.78; Si49 3.45 5.20 14.83; Si50 4.23 4.20 16.77; Si52 5.01 3.29 14.78; Si53 7.54 6.16 14.80; Si55 8.53 9.90 14.40; Br73 2.82 2.99 17.99; Br74 5.61 5.34 18.08"}, "notes_on_the_results": {"doubts": ["Si50–Si53 parted between intermediate 1 and intermediate 2, where no saddle was located, so the saddles given are those of other parts of the step.", "Intermediate 2 lies 0.47 eV above intermediate 1. No path up to it was converged, so a higher saddle may lie there."]}, "run_times": ["search for the lowest product with the learned potential PET-MAD and D3(BJ), 2 runs (74 atoms): 175 to 252 s each on 16 vCPUs (AMD EPYC).", "r²SCAN+rVV10 relaxation, with the learned potential PET-MAD choosing the steps, 12 runs (71 to 74 atoms): 25 to 268 s each on 16 vCPUs (AMD EPYC, Intel Xeon).", "r²SCAN+rVV10 single point, with a search for lower electronic states, 18 runs (71 to 74 atoms): 55 to 411 s each on 16 vCPUs (AMD EPYC, Intel Xeon, Intel Xeon 6975P-C).", "r²SCAN+rVV10 relaxation of a molecule in the DFT code, with the learned potential PET-MAD choosing the steps, 2 runs (2 to 3 atoms): 9 to 38 s each on 8 vCPUs (AMD EPYC, Intel Xeon).", "r²SCAN+rVV10 single point of a molecule in the DFT code, with a search for lower electronic states, 2 runs (2 to 3 atoms): 12 to 47 s each on 8 vCPUs (AMD EPYC, Intel Xeon).", "relaxations with the learned potential PET-MAD and D3(BJ) (74 atoms): 145 s on 8 vCPUs (AMD EPYC).", "search for the step's paths with the learned potential PET-MAD and D3(BJ) (74 atoms): 2,930 s on 16 vCPUs (AMD EPYC).", "starts for a second search with the learned potential PET-MAD and D3(BJ) (74 atoms): 176 s on 8 vCPUs (Intel Xeon).", "searches for saddles and their ends with a learned potential, and not DFT (74 atoms): 29 s on one shared H100.", "r²SCAN+rVV10 search for saddles and their ends in the DFT code, with the learned potential PET-MAD choosing the steps (74 atoms): 1,105 s on 16 vCPUs (AMD EPYC).", "first guesses at the step's saddles with the learned potential PET-MAD and D3(BJ) (74 atoms): 198 s on 16 vCPUs (Intel Xeon).", "relaxations with a learned potential, and not DFT (71 atoms): 12 s on one shared H100.", "checks of the proposed structures with the learned potential PET-MAD and D3(BJ) (74 atoms): 36 s on 8 vCPUs (AMD EPYC).", "rev-vdW-DF2 single point of a molecule in the DFT code, with a search for lower electronic states (3 atoms): 23 s on 8 vCPUs (AMD EPYC).", "RPBE single point of a molecule in the DFT code, with a search for lower electronic states (3 atoms): 12 s on 8 vCPUs (Intel Xeon).", "HSE06-D3(BJ) single point of a molecule in the DFT code, with a search for lower electronic states (3 atoms): 27 s on 8 vCPUs (Intel Xeon).", "rev-vdW-DF2 single point, with a search for lower electronic states (74 atoms): 39 s on 16 vCPUs (AMD EPYC).", "RPBE single point, with a search for lower electronic states (74 atoms): 35 s on 16 vCPUs (AMD EPYC).", "HSE06-D3(BJ) single point, with a search for lower electronic states (74 atoms): 14 s on one H200.", "rev-vdW-DF2 single points on 4 structures in the DFT code, with a search for lower electronic states (74 atoms): 536 s on 16 vCPUs (Intel Xeon).", "RPBE single points on 4 structures in the DFT code, with a search for lower electronic states (74 atoms): 271 s on 16 vCPUs (AMD EPYC).", "HSE06-D3(BJ) single points on 4 structures in the DFT code, with a search for lower electronic states (74 atoms): 67 s on one H200.", "r²SCAN+rVV10 force constants by finite differences in the DFT code, 5 runs (71 to 74 atoms): 691 to 1,009 s each on 16 vCPUs (AMD EPYC 9755, Intel Xeon 6975P-C).", "r²SCAN+rVV10 force constants by finite differences in the DFT code (3 atoms): 72 s on 8 vCPUs (Intel Xeon)."]}